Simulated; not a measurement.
{"formula": "RhAsTe", "space_group": "P2_13", "property": "band gap under pressure", "method": {"name": "r²SCAN, from cells of slightly less and more volume with the shape and atoms relaxed, at 0 K", "program": "dft", "known_error": "In our tests of r²SCAN on nine mostly stiff crystals without moments, the gap's dE/d ln V was on average 1.0 eV from the measured one and its dE/dP 7 meV per GPa, though a soft crystal's error per GPa can be many times that."}, "notes": ["The slopes leave out spin–orbit coupling, which can change them."], "caution": "Some of these results are doubtful; see the notes after them.", "values": {"gap_slope_with_pressure_meV_per_GPa": 5.7, "gap_slope_with_log_volume_eV": -0.73, "least_direct_gap_slope_with_log_volume_eV": -0.75, "hydrostatic_bulk_modulus_GPa": 129}, "structure": {"cell": {"a": 6.204}, "sites": [["Rh", "4a", 0.2608, 0.2608, 0.2608], ["As", "4a", 0.8721, 0.8721, 0.8721], ["Te", "4a", 0.6281, 0.6281, 0.6281]], "relaxed_in": "r²SCAN", "starting_structure": "a calculated one from the Alexandria database"}, "ground_state": {"method": "r²SCAN", "program": "dft", "energy_above_hull_meV_per_atom": 8, "band_gap_eV": 0.71, "band_gap_with_spin_orbit_eV": 0.67, "magnetic_order": "none"}, "notes_on_the_results": {"notes": ["With 2% less and more volume (steps of 0.02 in ln V), and the shape and atoms relaxed, the pressure changes by +2.70 and −2.44 GPa, which is a bulk modulus of 129 GPa.", "The r²SCAN gap changes by +13 meV when squeezed and by −16 meV when stretched, so dE/d ln V is −0.73 eV and dE/dP is 5.7 meV per GPa.", "The least direct gap changes by +14 meV when squeezed and by −16 meV when stretched, so its dE/d ln V is −0.75 eV and its dE/dP is 5.8 meV per GPa.", "A slope of under 1 eV in the volume is within the method's error, so even its sign is unsure.", "The remaining notes are on the crystal's structure and ground state.", "The crystal lies 8 meV per atom above another structure of this formula, one built by analogy in space group Pbca.", "Without spin–orbit coupling, a narrow gap in r²SCAN of a compound of Sb, Te, Hg or Tl can be too wide as well as too narrow."]}, "run_times": {"this_property": ["r²SCAN relaxation in a fixed cell, 3 runs (12 atoms, 250 k-points): from 13 s to 17 s (both of those: 3 steps) on 16 vCPUs (AMD EPYC), summing to 44 s.", "r²SCAN single point with band energies, 3 runs (12 atoms, 5×5×5 k-mesh, bands at 35 k-points): 17 to 20 s each on 4 vCPUs (AMD EPYC), summing to 54 s.", "Together these used 15 vCPU-minutes."]}}